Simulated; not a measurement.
{"formula": "SnS", "space_group": "P4/nmm", "property": "effective masses", "method": {"name": "r²SCAN+rVV10 without spin–orbit coupling or phonons, as the bare bands' conductivity masses, averaged over each edge's carriers at 300 K", "program": "The DFT code and BoltzTraP2 26.3.1", "known_error": "In our tests against HSE06 with spin–orbit coupling, r²SCAN's mean masses were 8% off for the electrons of 12 semiconductors and 13% off for the holes of nine, which were mostly too light."}, "notes": ["A carrier's mass is the harmonic mean over directions.", "The distance to the next band is the least at one k-point, among the states within 0.1 eV of the edge.", "Coordinates of k are in the reciprocal axes of the conventional cell."], "caution": "The crystal's structure or ground state is in some doubt; see the notes after the results.", "values": {"electron_mass_mₑ": 0.59, "electron_masses_by_direction_mₑ": {"in the ab plane": 1.0, "along c": 0.32}, "electron_density_of_states_mass_mₑ": 0.77, "effective_density_of_conduction_states_at_300_K_per_cm3": 1.7e+19, "conduction_bottom_at": "Z", "distance_to_the_next_conduction_band_eV": 2.8, "hole_mass_mₑ": 0.61, "hole_masses_by_direction_mₑ": {"in the ab plane": 1.2, "along c": 0.31}, "hole_density_of_states_mass_mₑ": 1.1, "effective_density_of_valence_states_at_300_K_per_cm3": 3e+19, "valence_top_at": "near k = (0, 0, 0.37)", "distance_to_the_next_valence_band_eV": 1.47}, "measured": ["Measured on SnS (Pnma): electron mass 0.45 m_e (density-of-states, approximate).", "Measured on SnS (orthorhombic, Pnma): electron mass 0.45 m_e (density-of-states).", "Measured on SnS (orthorhombic, Pnma): hole mass 0.95 m_e (density-of-states).", "Measured on SnS (orthorhombic, Pnma): hole mass 0.2 m_e (single crystal, in the basal plane, infrared free-carrier reflection)."], "structure": {"origin_choice": 2, "cell": {"a": 4.032, "c": 6.29}, "sites": [["Sn", "2c", 0.25, 0.25, 0.24], ["S", "2c", 0.25, 0.25, 0.8325]], "relaxed_in": "r²SCAN+rVV10", "starting_structure": "a calculated one from the Alexandria database"}, "ground_state": {"method": "r²SCAN+rVV10", "program": "dft", "energy_above_hull_meV_per_atom": 62, "magnetic_order": "none"}, "notes_on_the_results": {"notes": ["The remaining notes are on the crystal's structure and ground state.", "The crystal lies 62 meV per atom above another structure of this formula, a measured one (COD 8104281) in space group Pnma.", "At its size, the gap in r²SCAN+rVV10 is typically 20 to 40% too narrow, by our tests, and can be under half the real one."]}, "run_times": {"this_property": ["r²SCAN+rVV10 single point with band energies, 6 runs (4 atoms, 216 k-points): from 5 s (bands at 63 k-points) to 9 s (bands at 320 k-points) on 4 vCPUs (AMD EPYC), summing to 44 s.", "BoltzTraP2, band interpolation and Boltzmann transport (4 atoms, 2 bands, 741 irreducible k-points): 26 s on 4 vCPUs (AMD EPYC).", "Together these used 4.7 vCPU-minutes."]}}